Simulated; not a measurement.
{"formula": "VTeS2", "space_group": "P2/m", "property": "orbital make-up of the electronic states", "method": {"name": "r²SCAN+rVV10, with Löwdin's projections of the states", "program": "our DFT code", "known_error": "In our tests on 61 crystals, our DFT code and VASP agreed within 0.05 eV on a centre and 1 point on a share nine times in ten, but another choice of orbitals often changes a share by 10 to 60% of itself, and typically moves a centre by 0.1 eV, or by 0.3 for an early metal's d and 0.7 for a metal's p."}, "notes": ["Our DFT code projects the states on free atoms' orbitals, made orthogonal by Löwdin's method, and our own script averages over energy, so counts and shares are approximate.", "A shell's centre is the mean energy of the middle 80% of its filled states, over all its element's atoms, and its marks are the means around their 10% and 90% points. Its count includes its share of the bonds, so a formally empty shell has one too.", "Energies are from the Fermi level, and states are counted down to −17 eV. A shell may have gaps between its marks, so its centre is a mean and needn't be a level. Weight in a distant band can pull a mark far out, and the centre too.", "Densities of states are of both spins, and are converged to about 5%, except beside narrow peaks and in dips. Those at the Fermi level are averaged over about 0.1 eV, so beside a steep edge they take in its tail.", "The rest of the states lies in shells that aren't named, such as most elements' outer s, or in no orbital, as between the atoms. Most metals' empty p shells aren't projected on, so their neighbours' counts and shares take in part of that weight.", "These states are calculated without spin–orbit coupling, which would split Te 5p.", "The remaining notes are on the crystal's structure and ground state.", "Without a U, r²SCAN+rVV10 can turn an insulating sulfide or selenide with moments into a metal, as r²SCAN did GaV₄S₈ in our tests, though most such metals had no gap in HSE06 either.", "r²SCAN+rVV10 can give a metal moments that are too large, or that the real one lacks, and can choose the wrong order."], "caution": "The crystal's structure or ground state is in some doubt; see the notes after the results.", "values": {"filled_shells": {"V 3d": {"electrons_per_atom": 3.8, "centre_eV": -3.02, "lower_mark_eV": -7.1, "upper_mark_eV": -0.5}, "Te 5s": {"electrons_per_atom": 1.9, "centre_eV": -11.16, "lower_mark_eV": -13.1, "upper_mark_eV": -6.7}, "Te 5p": {"electrons_per_atom": 4.0, "centre_eV": -2.77, "lower_mark_eV": -6.4, "upper_mark_eV": -0.6}, "S 3p": {"electrons_per_atom": 4.4, "centre_eV": -3.69, "lower_mark_eV": -5.6, "upper_mark_eV": -1.6}}, "states_at_the_fermi_level_per_eV_per_atom": 0.38, "mean_states_per_eV_per_atom_in_ranges_from_the_fermi_level": {"−1.5 to 0 eV": 0.48, "−0.3 to 0 eV": 0.39, "0 to 0.3 eV": 0.46, "0 to 1.5 eV": 0.69}, "shares_at_the_fermi_level_percent": {"V 3d": 49, "Te 5p": 32, "S 3p": 14, "Te 5s": 1, "the rest": 3}, "states_at_the_fermi_level_per_eV_per_atom_of_its_element": {"V 3d": 0.74, "Te 5s": 0.023, "Te 5p": 0.48, "S 3p": 0.11}}, "structure": {"cell": {"a": 5.606, "b": 3.176, "c": 10.17, "beta": 99.29}, "sites": [["V", "1a", 0, 0, 0], ["V", "1e", 0.5, 0.5, 0], ["Te", "2m", 0.2485, 0, 0.5514], ["S", "2m", 0.3732, 0, 0.144], ["S", "2n", 0.1248, 0.5, 0.856]], "relaxed_in": "r²SCAN+rVV10", "starting_structure": "a calculated one from the Alexandria database"}, "ground_state": {"method": "r²SCAN+rVV10", "program": "our DFT code", "energy_above_hull_meV_per_atom": 66, "magnetic_order": "ferromagnetic", "kind_of_order_is_decided_in_this_method": false}, "notes_on_the_results": {"notes": ["Within 1.5 eV of the Fermi level the density of states, per eV and atom and averaged over about 0.1 eV, is highest (1.07) at +0.55 eV. It stays above half of that from +0.23 to +0.97 eV. Within 1.5 eV of the Fermi level it is lowest (0.38) at +1.10 eV.", "The remaining notes are on the crystal's structure and ground state.", "The magnetic order is undecided, since the lowest states are too close to rank with confidence."]}, "run_times": {"this_property": ["Our DFT code, r²SCAN+rVV10 single point with density of states, 2 runs (8 atoms, 1,764-point k-mesh for the density of states, spin-polarised): 68 s (308 k-points) and 3.2 min (1,020 k-points) on 16 vCPUs (AMD EPYC)."]}}